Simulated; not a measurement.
{"material": "LaRhSi", "space_group": "P2_13 (198)", "method": "Plane-wave PAW DFT in our DFT code, on a perfect, fully ordered crystal, which may really be disordered, or stable only at another pressure or temperature. The main method, r²SCAN, relaxed it at 0 K within its space group, and searched its primitive cell for a lower electronic or magnetic state. Its Fermi surface is in r²SCAN, PBEsol, LAK (the meta-GGA of Lebeda, Aschebrock and Kümmel), HSE06 and r²SCAN with spin–orbit coupling, all from that structure and any moments, with no further search. Spin–orbit coupling is left out unless it's named. The interpolated bands were cut into sheets at a row of energies, for a thermal mean at 295 K, and Chambers's formula was summed over the electrons' semiclassical orbits on them, without magnetic breakdown. Except in any section on phonons, the scattering isn't calculated. Every state is assumed to have either the same mean free path λ or the same relaxation time, whose size then cancels from the weak-field Hall coefficient.", "definitions": "The Hall tensor R is that of E = (R B) × J, and is negative for electrons. Its mean is a third of its trace. The Hall density is 1/|eR|, from that mean, and counts the carriers only for a single round pocket. ρλ is the resistivity times an equal path, and its mean is that of the mean conductivity. The Hall mobility is the size of the mean R over the mean resistivity, so in an anisotropic metal it mixes directions. It's left out where the anisotropy is extreme, or puts it above the mobility for every choice of axes. The ballistic conductance is per area of the named plane. x lies along a, y in the plane of a and b, and z at right angles to both.", "tests": "Our tests, as shares of a Hall tensor's largest component (or of 0.5e-10 m³/C, if that is more), for assumed scattering: in the main method, finer meshes and sheets moved about 4,000 metals' tensors at 0 K by a median 0.3%, about one in 100 by over 10%, and the worst by 56%. Our own sum over the triangles stands in for the orbits where the usual sheets failed, where ρλ differs over tenfold between directions, or where the tensors at 0 and 295 K lie very far apart. In PBEsol, VASP with BoltzTraP2 repeated 131 cells of up to 8 atoms within a median 2.5% for equal paths and 5% for equal times, though a tenth were over about 20% off, and the worst 73%. The finer settings moved the mean transverse magnetoresistance at 100 T nm by a median 0.3% of itself and up to 20%, where it's over 0.001%. HSE06's k-mesh is twice as coarse as the others', and neither it nor the phonons' meshes were tested.", "lab_check": "Our Hall coefficients missed their lab check, which was fixed beforehand for equal paths. In 15 nonmagnetic compounds at room temperature, two of them silicides and none an aluminide, the main method's differed from the measured ones by a median 59%, with one sign wrong, and 5 of 14 elements' signs were wrong too. For equal times the compounds' differed by 57%, with no sign wrong. With the phonons' own scattering they differed by 39%, with no sign wrong, in the 14 that gave a value. Most of the measurements are of films or were read off figures, and three doubtful ones were left out. Other studies of three of our worst misses, which we looked for only afterwards, differ from those used by up to tenfold and lie nearer to ours, so these figures may overstate our errors up to twofold.", "with_the_phonons'_scattering": "Its phonons weren't calculated, so its stability is unchecked too.", "Hall_coefficient_at_295_K_for_assumed_scattering_1e-10_m3_C": {"r²SCAN": {"equal_mean_free_paths": 10.5, "equal_relaxation_times": 10.9}, "PBEsol": {"equal_mean_free_paths": 10.7, "equal_relaxation_times": 10.3}, "LAK": {"equal_mean_free_paths": 10.9, "equal_relaxation_times": 10.9}, "HSE06": {"equal_mean_free_paths": 11.2, "equal_relaxation_times": 10.3}, "r²SCAN with spin–orbit coupling": {"equal_mean_free_paths": 10.5, "equal_relaxation_times": 10.2}}, "its_mean_for_equal_paths": {"sign": "All 5 methods with a value have it positive, though they share that assumption.", "range_across_methods_1e-10_m3_C": 0.7, "as_percent_of_their_mean_size": 6.5}, "from_that_mean": {"r²SCAN": {"sign": "as of holes", "Hall_density_1e22_per_cm3": 0.592, "Hall_density_per_atom": 0.129, "Hall_mobility_for_each_nm_of_path_cm2_V_s": 2.79}, "PBEsol": {"sign": "as of holes", "Hall_density_1e22_per_cm3": 0.582, "Hall_density_per_atom": 0.127, "Hall_mobility_for_each_nm_of_path_cm2_V_s": 2.8}, "LAK": {"sign": "as of holes", "Hall_density_1e22_per_cm3": 0.573, "Hall_density_per_atom": 0.125, "Hall_mobility_for_each_nm_of_path_cm2_V_s": 2.87}, "HSE06": {"sign": "as of holes", "Hall_density_1e22_per_cm3": 0.555, "Hall_density_per_atom": 0.121, "Hall_mobility_for_each_nm_of_path_cm2_V_s": 2.97}, "r²SCAN with spin–orbit coupling": {"sign": "as of holes", "Hall_density_1e22_per_cm3": 0.592, "Hall_density_per_atom": 0.129, "Hall_mobility_for_each_nm_of_path_cm2_V_s": 2.76}}, "by_band_in_r²SCAN_for_equal_paths": {"about": "The bands near the Fermi level, upwards in energy, but for those with next to no part. Two that a screw axis sticks together on a face of the zone count as one.", "bands": [{"percent_of_the_conductivity": 17.6, "part_of_the_mean_Hall_coefficient_1e-10_m3_C": 6.0}, {"percent_of_the_conductivity": 44.1, "part_of_the_mean_Hall_coefficient_1e-10_m3_C": 11.2}, {"percent_of_the_conductivity": 38.3, "part_of_the_mean_Hall_coefficient_1e-10_m3_C": -6.61}]}, "magnetoresistance": {"about": "The rise of the resistivity in a field, in % and to no finer than 0.001, for equal paths. It depends only on the field times the path. A mean is over fields and currents along x, y and z. These values have no lab check.", "transverse_mean": {"r²SCAN": {"100 T nm": 0.71, "1000 T nm": 41.0}, "PBEsol": {"100 T nm": 0.85, "1000 T nm": 44.0}, "LAK": {"100 T nm": 0.64, "1000 T nm": 40.0}, "HSE06": {"100 T nm": 0.59, "1000 T nm": 39.0}, "r²SCAN with spin–orbit coupling": {"100 T nm": 1.2, "1000 T nm": 46.0}}, "longitudinal_mean": {"r²SCAN": {"100 T nm": 0.3, "1000 T nm": 12.0}, "PBEsol": {"100 T nm": 0.34, "1000 T nm": 12.0}, "LAK": {"100 T nm": 0.28, "1000 T nm": 12.0}, "HSE06": {"100 T nm": 0.26, "1000 T nm": 11.0}, "r²SCAN with spin–orbit coupling": {"100 T nm": 0.28, "1000 T nm": 6.3}}}, "Fermi_surface": {"r²SCAN": {"rho_lambda_1e-16_ohm_m2": 37.8, "mean_speed_1e5_m_s": 3.86, "ballistic_conductance_1e15_S_m2": {"(001)": 0.197, "(110)": 0.198, "(111)": 0.202}}, "PBEsol": {"rho_lambda_1e-16_ohm_m2": 38.3, "mean_speed_1e5_m_s": 3.49, "ballistic_conductance_1e15_S_m2": {"(001)": 0.194, "(110)": 0.196, "(111)": 0.2}}, "LAK": {"rho_lambda_1e-16_ohm_m2": 37.9, "mean_speed_1e5_m_s": 4.09, "ballistic_conductance_1e15_S_m2": {"(001)": 0.196, "(110)": 0.197, "(111)": 0.202}}, "HSE06": {"rho_lambda_1e-16_ohm_m2": 37.8, "mean_speed_1e5_m_s": 4.93, "ballistic_conductance_1e15_S_m2": {"(001)": 0.196, "(110)": 0.198, "(111)": 0.203}}, "r²SCAN with spin–orbit coupling": {"rho_lambda_1e-16_ohm_m2": 38.1, "mean_speed_1e5_m_s": 3.79, "ballistic_conductance_1e15_S_m2": {"(001)": 0.194, "(110)": 0.196, "(111)": 0.201}}}, "at_0_K": {"Hall_coefficient_1e-10_m3_C": {"r²SCAN": {"equal_mean_free_paths": 10.8, "equal_relaxation_times": 11.3}}, "largest_change_of_a_component_with_finer_meshes_and_sheets_in_r²SCAN": {"equal_mean_free_paths": {"1e-10_m3_C": 0.02, "percent_of_the_largest_component": 0.2}, "equal_relaxation_times": {"1e-10_m3_C": 0.011, "percent_of_the_largest_component": 0.1}}}, "copper_calculated_likewise": {"Hall_coefficient_at_295_K_1e-10_m3_C": {"with_the_phonons'_scattering": {"r²SCAN": -0.399, "PBEsol": -0.389, "RPBE": -0.477}, "equal_mean_free_paths": {"r²SCAN": -0.357, "PBEsol": -0.358, "LAK": -0.35, "HSE06": -0.375}, "equal_relaxation_times": {"r²SCAN": -0.452, "PBEsol": -0.453, "LAK": -0.444, "HSE06": -0.472}}, "transverse_magnetoresistance_at_100_T_nm_percent": {"r²SCAN": 0.027, "PBEsol": 0.027, "LAK": 0.027, "HSE06": 0.028}}, "structure_in_r²SCAN": {"conventional_cell": {"lengths_A": [6.3929, 6.3929, 6.3929], "angles_deg": [90.0, 90.0, 90.0]}, "primitive_vectors_A": [[6.3929, 0.0, 0.0], [0.0, 6.3929, 0.0], [0.0, 0.0, 6.3929]], "fractional_sites": [["La", 0.1119, 0.1119, 0.1119], ["La", 0.3881, 0.8881, 0.6119], ["La", 0.8881, 0.6119, 0.3881], ["La", 0.6119, 0.3881, 0.8881], ["Rh", 0.8281, 0.8281, 0.8281], ["Rh", 0.6719, 0.1719, 0.3281], ["Rh", 0.1719, 0.3281, 0.6719], ["Rh", 0.3281, 0.6719, 0.1719], ["Si", 0.4096, 0.4096, 0.4096], ["Si", 0.0904, 0.5904, 0.9096], ["Si", 0.5904, 0.9096, 0.0904], ["Si", 0.9096, 0.0904, 0.5904]]}, "run_times": ["r²SCAN relaxation of the crystal, with a search for lower electronic states, in our DFT code (12 atoms): 168 s on 32 vCPUs (Intel Xeon).", "r²SCAN Fermi sheets at 295 K, with their orbits in a magnetic field, in our DFT code (12 atoms): 46 s on 16 vCPUs (AMD EPYC).", "r²SCAN Fermi sheets at 0 K, with their orbits in a magnetic field, in our DFT code, 2 runs (12 atoms): 17 to 86 s each on 16 vCPUs (AMD EPYC, Intel Xeon).", "PBEsol Fermi sheets at 295 K, with their orbits in a magnetic field, in our DFT code (12 atoms): 73 s on 16 vCPUs (Intel Xeon).", "LAK Fermi sheets at 295 K, with their orbits in a magnetic field, in our DFT code (12 atoms): 53 s on 16 vCPUs (Intel Xeon).", "HSE06 Fermi sheets at 295 K, with their orbits in a magnetic field, in our DFT code (12 atoms): 85 s on 16 vCPUs (AMD EPYC).", "r²SCAN with spin–orbit coupling Fermi sheets at 295 K, with their orbits in a magnetic field, in our DFT code (12 atoms): 385 s on 16 vCPUs (Intel Xeon)."]}